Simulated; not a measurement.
{"formula": "Cu2ZnSnTe2Se2", "space_group": "Fmm2", "property": "dielectric response", "method": {"name": "r²SCAN perturbation theory for the field, and r²SCAN+rVV10 finite displacements for the vibrations, at 0 K", "program": "dft", "known_error": "In our tests against measurements, in r²SCAN, electronic permittivities were typically 5% off (81 crystals)."}, "notes": ["HSE06, or a U, can also open a gap in a crystal that is really a metal, and an insulator's response then doesn't apply to it.", "The remaining notes are on the crystal's structure and ground state.", "The ground state's two gaps alone don't show whether spin–orbit coupling has inverted the bands.", "r²SCAN+rVV10 puts Cu's and Ag's filled d levels too high, so such a compound's gap is typically 0.6 to 1.1 eV too narrow, and can close."], "values": {"static_permittivity": null, "electronic_permittivity": null, "ionic_permittivity": null, "refractive_index": null, "principal_refractive_indices": null, "birefringence": null, "reflectance_below_the_gap": null, "electronic_polarisability_Å3_per_formula_unit": null, "static_permittivity_tensor": null, "electronic_permittivity_tensor": null, "born_charges_e": null, "infrared_active_frequencies_cm-1": null, "permittivity_that_each_adds": null, "other_optical_frequencies_cm-1": null, "highest_polar_longitudinal_frequency_cm-1": null}, "structure": {"cell": {"a": 8.273, "b": 8.376, "c": 11.742}, "sites": [["Cu", "8b", 0.25, 0.25, 0], ["Zn", "4a", 0, 0, 0.2274], ["Sn", "4a", 0, 0, 0.7329], ["Te", "8c", 0, 0.2368, 0.3743], ["Se", "8d", 0.2429, 0, 0.1029]], "relaxed_in": "r²SCAN+rVV10", "starting_structure": "a calculated one from the Open Quantum Materials Database"}, "ground_state": {"method": "r²SCAN+rVV10", "program": "dft", "energy_above_hull_meV_per_atom": 46, "magnetic_order": "none"}, "notes_on_the_results": {"notes": ["No permittivity is given. In r²SCAN+rVV10 the crystal has no gap, so it screens a steady field completely.", "The crystal has no gap in r²SCAN+rVV10, and a separate run found one of 0.26 eV in HSE06. Band gap in HSE06, with spin–orbit coupling: 0.17 eV, against 0.26 eV without it. With it the least direct gap is 0.27 eV."]}}